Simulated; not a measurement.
{"formula": "CaIr2B2", "space_group": "Fddd", "property": "surface energy and work function", "of": {"face": "(1 1 1)", "termination": "Ca, with B at 0.33 Å beneath it as cut"}, "method": {"name": "r²SCAN on a slab", "program": "dft", "known_error": "In our r²SCAN tests, work functions were 0.2 eV too low on average and up to 0.7 (37 faces of 16 crystals), and five elements' mean surface energies within 21% of measurement; compounds' are untested."}, "notes": ["The surface stress is rough: in our test on one face of a metal, it went from 0.8 to 1.9 N/m with the mesh and the thickness.", "The cut breaks 24.7 Ca–B (2.98 to 3.40 Å), 18.5 Ca–Ir (3.03 to 3.28 Å), 6.2 Ir–B (2.07 Å) and 3.1 Ir–Ir (2.75 Å) bonds per nm², for the two new faces together.", "The slab is bare and stoichiometric. A learned potential (PET-OMat) chose its cut and starting positions, from which r²SCAN relaxed it. A reconstruction may have been missed, and no other thickness was tried.", "The values leave out spin–orbit coupling."], "values": {"surface_energy_J_per_m2": 1.55, "work_function_eV": 3.47, "tensile_surface_stress_averaged_over_directions_N_per_m": 1.3, "outer_atoms_move_out_from_slab_middle_A": {"Ca": -0.04}}, "structure": {"origin_choice": 2, "cell": {"a": 5.949, "b": 9.244, "c": 10.654}, "sites": [["Ca", "8a", 0.125, 0.125, 0.125], ["Ir", "16g", 0.125, 0.125, 0.4947], ["B", "16f", 0.125, 0.4473, 0.125]], "relaxed_in": "r²SCAN", "starting_structure": "a measured one from the Crystallography Open Database", "slab": {"atoms": 30, "thickness_A": 13.6, "surface_cell": {"a": 5.5, "b": 6.1, "gamma": 105.3}}}, "ground_state": {"method": "r²SCAN", "program": "dft", "energy_above_hull_meV_per_atom": 0, "magnetic_order": "none"}, "run_times": {"this_property": ["The learned potential PET-OMat, first guess at the structure, which DFT may not use (10 atoms): 9 s on 4 vCPUs (AMD EPYC).", "The learned potential PET-OMat, screening and relaxations of candidate slabs, 3 runs (at most 112 atoms): from 59 s (1 face) to 3.9 min (13 faces) on 16 vCPUs (AMD EPYC), summing to 6.0 min.", "r²SCAN relaxation in a fixed cell, 3 runs (30 atoms, cell with vacuum, 5 steps): from 29 s (49 k-points) to 41 s (42 k-points) on 16 vCPUs (AMD EPYC), summing to 1.7 min.", "r²SCAN single point, 6 runs: from 15 s (10 atoms, 1,300 k-points) to 59 s (30 atoms, 100 k-points, cell with vacuum) on 16 vCPUs (AMD EPYC), summing to 3.8 min.", "Together these used 3.1 vCPU-hours.", "These runs were for 3 cuts of its faces together."]}}